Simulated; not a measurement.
{"formula": "BaPdTe", "space_group": "I4_1md", "property": "point defect", "of": {"defect": "O on Te's site"}, "method": {"name": "HSE06 supercell at one k-point, with the atoms held where r²SCAN+rVV10 left them after a search in PBEsol, and corrected for its size", "program": "VASP 6.6.1, with our DFT code for the band gap and the permittivities, and pydefect 0.10.1 for the correction"}, "notes": ["Charges from +2 to −2 were calculated, in a supercell of 54 atoms whose images lie 12.8 Å apart. There, at one mean-value k-point, away from Γ, VASP relaxed 18 defect structures with PBEsol, and then, with r²SCAN+rVV10, the best at each charge that the defect held. A relaxation stops, often at its first step in the second functional, once it is predicted to gain under 4 meV more in the first or 8 meV in the second, and that gain is counted. One that runs out of steps may have up to 50 meV left. The size correction (after Kumagai and Oba) uses a static permittivity of 16.5 to 17.1 by axis.", "VASP then ran HSE06 on three of the defect's structures and on the perfect cell, with the atoms held. Those are the states that were stable in r²SCAN or might become so, and the hybrid hasn't tested any other charge. The valence-band top is the perfect cell's highest level, moved by r²SCAN's step from its k-point to the true top, and the gap of 1.1 eV is HSE06's by our DFT code. These values leave out spin–orbit coupling, which hardly changes the ground state's gap.", "An electron that might trap itself beside it wasn't sought. Only the nearest neighbours are listed, so longer bonds may be left out.", "The remaining notes are on the crystal's structure and ground state.", "Without spin–orbit coupling, a narrow gap in r²SCAN+rVV10 of a compound of Sb, Te, Hg or Tl can be too wide as well as too narrow."], "caution": "Some of these results are doubtful; see the notes after them.", "structure": {"cell": {"a": 4.625, "c": 16.292}, "sites": [["Ba", "4a", 0, 0, 0], ["Pd", "4a", 0, 0, 0.4178], ["Te", "4a", 0, 0, 0.584]], "relaxed_in": "r²SCAN+rVV10", "starting_structure": "a calculated one from the Alexandria database"}, "values": {"host_band_gap_eV": 1.07, "stable_charges": [0], "transition_levels": []}, "ground_state": {"method": "r²SCAN+rVV10", "program": "our DFT code", "energy_above_hull_meV_per_atom": 60, "magnetic_order": "none"}, "notes_on_the_results": {"notes": ["A carrier is widely spread in the hybrid. In so small a cell its exchange with itself and the size correction then make its level too deep, so that isn't settled.", "A charge of −1 isn't counted, since its last carriers are probably the band's own, which only so small a cell holds near the defect.", "As the Fermi level rises through the gap, the defect's charge seems to go from 0 to −1. (0/−1) isn't settled, and came out 1.03 eV above the valence-band top and 0.05 eV below the conduction-band bottom. No positive state was found to be stable in the gap.", "Counting from the valence-band top, the study from r²SCAN+rVV10's energies, in the same gap, has no level in the gap.", "At a charge of 0, it has 3 Ba at 2.52 Å, where Te had 3 Pd at 2.69 Å (of which 3 Pd are now 3.23 to 3.34 Å away), and lies 1.3 Å off the site. At a charge of −1, with one unpaired electron and 31% of the atoms' spin on one Pd and one Ba, it has 1 Pd at 2.23 Å and 3 Ba at 2.53 to 2.62 Å, where Te had 3 Pd at 2.69 Å (of which 2 Pd are now 3.51 to 3.62 Å away), and lies 1.4 Å off the site, and one Ba atom has moved 0.8 Å towards the defect's site.", "At a charge of −1 a carrier has a wide orbital, which in so small a cell gains up to 0.08 eV too much by exchange with itself, so it may be bound that much less.", "The remaining notes are on the crystal's structure and ground state.", "Another structure of this formula, one from Alexandria in space group P6_3/mmc, lies 11 meV per atom below the crystal."], "on_the_method": {"known_error": "This sort of defect wasn't checked systematically, but donors' levels deeper than 0.1 eV were 0.3 eV from measured ones on average, and anion vacancies' 0.5 eV."}}, "run_times": {"this_property": ["Our DFT code, r²SCAN single point, 2 runs (6 atoms): 8 s (75 k-points) and 12 s (243 k-points) on 4 vCPUs (AMD EPYC).", "Our DFT code, r²SCAN single point with band energies, 3 runs (6 atoms, 147 k-points): from 10 s (bands at 9 k-points) to 23 s (bands at 87 k-points) on 4 vCPUs, summing to 43 s.", "Our DFT code, HSE06 single point with band energies (6 atoms, 147 k-points, bands at 5 k-points): 2.5 min on 16 vCPUs (AMD EPYC).", "Our DFT code, HSE06 single point (6 atoms, 147 k-points): 64 s on 16 vCPUs (Intel Xeon).", "Our DFT code, r²SCAN DFPT Γ-point phonons, permittivity and Born charges with their ground state (6 atoms, 243 k-points, further k-points of its own for the field's response): 82 s on 16 vCPUs (AMD EPYC).", "pydefect, finite-size charge corrections, 20 runs: 1 to 2 s each on 4 vCPUs, summing to 38 s.", "Its runs, timed or not, include those on the perfect crystal, and the semilocal search for the defect's structures."]}}